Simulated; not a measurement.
{"formula": "Ta3VRu4", "space_group": "Pmmm", "property": "Mössbauer parameters", "of": {"nucleus": "99Ru"}, "method": {"name": "r²SCAN", "program": "dft", "known_error": "In our tests its isomer shifts missed 11 measured ones by 0.06 mm/s on average, of a range of 1.9."}, "notes": ["The parameters are for atoms at rest. Velocities are for the γ ray of 89.4 keV. The coupling is eQVzz, for the excited level's tabulated quadrupole moment Q of +231 mb (Stone, IAEA, INDC(NDS)-0833, 2021). A site's number counts its element's sites in the structure's order.", "The hyperfine field rests on the calculated magnetic order, leaves out its orbital and dipolar parts, which can be as large, and isn't given as a value. In our tests on two oxides, with parallel spins, it was 0.9 and 2.9 times the measured one.", "The isomer shift is against Ru metal, from the density at the nucleus by a straight line that is fitted to the measured shifts of 11 sites. Four of those are complex ions, which we calculated in salts of our own choice. We haven't compared this nucleus's calculated couplings with measured ones.", "Spin–orbit coupling is left out, which can move the gradients at and beside Ta. In our tests it moved some heavy elements' by next to nothing, and Bi's in Bi₂Se₃ by over half.", "The gradients are those of the magnetic state, whose order, uneven filling of the orbitals or slight distortion can give a site a gradient or an asymmetry that the structure's symmetry forbids.", "The remaining notes are on the crystal's structure and ground state.", "r²SCAN can give a metal moments that are too large, or that the real one lacks, and can choose the wrong order."], "caution": "The crystal's structure or ground state is in some doubt; see the notes after the results.", "structure": {"cell": {"a": 3.283, "b": 4.306, "c": 8.673}, "sites": [["Ta", "1a", 0, 0, 0], ["Ta", "2r", 0, 0.5, 0.2642], ["V", "1c", 0, 0, 0.5], ["Ru", "1f", 0.5, 0.5, 0], ["Ru", "1h", 0.5, 0.5, 0.5], ["Ru", "2s", 0.5, 0, 0.2444]], "relaxed_in": "r²SCAN", "starting_structure": "a calculated one from the Alexandria database"}, "values": {"sites": {"Ru1": {"isomer_shift_mm_per_s": -0.05, "quadrupole_coupling_mm_per_s": 0.39, "Vzz_1e21_V_per_m2": 5.0, "asymmetry": 0.64, "Vzz_axis": "along a", "contact_hyperfine_field_T": null}, "Ru2": {"isomer_shift_mm_per_s": 0.05, "quadrupole_coupling_mm_per_s": -0.23, "Vzz_1e21_V_per_m2": -3.01, "asymmetry": 0.56, "Vzz_axis": "along b", "contact_hyperfine_field_T": null}, "Ru3": {"isomer_shift_mm_per_s": -0.02, "quadrupole_coupling_mm_per_s": 0.36, "Vzz_1e21_V_per_m2": 4.68, "asymmetry": 0.15, "Vzz_axis": "along a", "contact_hyperfine_field_T": null}}, "mean_isomer_shift_mm_per_s": -0.01}, "ground_state": {"method": "r²SCAN", "program": "dft", "energy_above_hull_meV_per_atom": 61, "magnetic_order": "antiferromagnetic"}, "notes_on_the_results": {"notes": ["At Ru1 the calculation gives a contact hyperfine field of zero.", "At Ru2 the calculation gives a contact hyperfine field of zero.", "At Ru3 the calculation gives a contact hyperfine field of zero.", "By Löwdin's projections, Ru1's d orbitals hold 7.34 electrons, and dxy + dx²−y² − (dxz + dyz)/2 − dz² is −0.06, with z along the axis of Vzz; Ru2's d orbitals hold 7.39 electrons, and dxy + dx²−y² − (dxz + dyz)/2 − dz² is −0.03, with z along the axis of Vzz; Ru3's d orbitals hold 7.38 electrons, and dxy + dx²−y² − (dxz + dyz)/2 − dz² is −0.04, with z along the axis of Vzz. These counts move charge from anions to cations, so they compare only between sites with like neighbours, and to about 0.03 electron. A positive imbalance makes Vzz more positive, but uneven p orbitals, which aren't counted, often outweigh it.", "The remaining notes are on the crystal's structure and ground state.", "Against the structure on which the magnetic orders were first compared, the lowest one's relaxation strains the crystal by up to 1.2%."]}, "run_times": {"this_property": ["r²SCAN single point with electric field gradients, 2 runs (16 atoms, spin-polarised): 27 s (360 k-points) and 69 s (768 k-points) on 16 vCPUs (AMD EPYC).", "r²SCAN single point (16 atoms, 384 k-points, spin-polarised): 34 s on 16 vCPUs (AMD EPYC).", "Together these used 35 vCPU-minutes."]}}